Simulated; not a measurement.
{"formula": "SrMgPdSn2", "space_group": "P4/nmm", "property": "orbital make-up of the electronic states", "method": {"name": "r²SCAN, with Löwdin's projections of the states", "program": "our DFT code", "known_error": "In our tests on 61 crystals, our DFT code and VASP agreed within 0.05 eV on a centre and 1 point on a share nine times in ten, but another choice of orbitals often changes a share by 10 to 60% of itself, and typically moves a centre by 0.1 eV, or by 0.3 for an early metal's d and 0.7 for a metal's p."}, "notes": ["Our DFT code projects the states on free atoms' orbitals, made orthogonal by Löwdin's method, and our own script averages over energy, so counts and shares are approximate.", "A shell's centre is the mean energy of the middle 80% of its filled states, over all its element's atoms, and its marks are the means around their 10% and 90% points. Its count includes its share of the bonds, so a formally empty shell has one too.", "Energies are from the Fermi level, and states are counted down to −12 eV, or −17 for Sn 5s and Sn 5p. A shell may have gaps between its marks, so its centre is a mean and needn't be a level. Weight in a distant band can pull a mark far out, and the centre too.", "Densities of states are of both spins, and are converged to about 5%, except beside narrow peaks and in dips. Those at the Fermi level are averaged over about 0.1 eV, so beside a steep edge they take in its tail.", "The rest of the states lies in shells that aren't named, such as most elements' outer s, or in no orbital, as between the atoms. Most metals' empty p shells aren't projected on, so their neighbours' counts and shares take in part of that weight.", "The empty d shell of Sr is projected on for the shares, and not for the counts.", "The d shell of Sr is wide enough to take in part of the neighbours' states, so its weight at the Fermi level can be too high.", "These states are calculated without spin–orbit coupling, which would split Sn 5p."], "structure": {"origin_choice": 2, "cell": {"a": 4.652, "c": 11.728}, "sites": [["Sr", "2c", 0.25, 0.25, 0.2649], ["Mg", "2a", 0.75, 0.25, 0], ["Pd", "2c", 0.25, 0.25, 0.6194], ["Sn", "2b", 0.75, 0.25, 0.5], ["Sn", "2c", 0.25, 0.25, 0.8466]], "relaxed_in": "r²SCAN", "starting_structure": "a calculated one from the Open Quantum Materials Database"}, "values": {"filled_shells": {"Pd 4d": {"electrons_per_atom": 9.4, "centre_eV": -3.34, "lower_mark_eV": -4.5, "upper_mark_eV": -2.0}, "Sn 5s": {"electrons_per_atom": 1.6, "centre_eV": -7.29, "lower_mark_eV": -9.1, "upper_mark_eV": -2.5}, "Sn 5p": {"electrons_per_atom": 3.4, "centre_eV": -2.27, "lower_mark_eV": -4.9, "upper_mark_eV": -0.5}}, "states_at_the_fermi_level_per_eV_per_atom": 0.39, "mean_states_per_eV_per_atom_in_ranges_from_the_fermi_level": {"−1.5 to 0 eV": 0.54, "−0.3 to 0 eV": 0.43, "0 to 0.3 eV": 0.34, "0 to 1.5 eV": 0.28}, "shares_at_the_fermi_level_percent": {"Sn 5p": 56, "Sr 4d": 15, "Pd 4d": 13, "Sn 5s": 7, "the rest": 9}, "states_at_the_fermi_level_per_eV_per_atom_of_its_element": {"Sr 4d": 0.3, "Pd 4d": 0.26, "Sn 5s": 0.067, "Sn 5p": 0.55}}, "ground_state": {"method": "r²SCAN", "program": "our DFT code", "energy_above_hull_meV_per_atom": 8, "magnetic_order": "none"}, "notes_on_the_results": {"notes": ["Within 1.5 eV of the Fermi level the density of states, per eV and atom and averaged over about 0.1 eV, is highest (0.66) at −1.15 eV. Within 1.5 eV of the Fermi level it is lowest (0.17) at +1.35 eV."]}, "run_times": {"this_property": ["Our DFT code, r²SCAN single point with density of states, 2 runs (10 atoms, 192 k-points, 1,176-point k-mesh for the density of states): 16 to 23 s each on 16 vCPUs (AMD EPYC).", "Of these, the runs added for the analysis of the shells (methods run: r²SCAN) used 4.3 vCPU-minutes.", "Of these, the runs added for the analysis of the Fermi level (methods run: r²SCAN) used 6.1 vCPU-minutes.", "A calculation may also rest on runs that weren't added for it."]}}